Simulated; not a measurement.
{"material": "amorphous SiO₂/largely crystalline HfO₂ with an oxide layer of 50% C and 50% Y", "family": "dipole layers between amorphous silica and largely crystalline hafnia", "design": {"dopant": "Y", "codopant": "C", "share": 50}, "added_cations_1e14_per_cm2": {"C": 3.63, "Y": 3.63}, "method": "Learned potentials made this structure. NEP89 quenched the two films, and PET-MAD relaxed them, and then, with every mass set to 25 u, melted the middle of the stack at 5000 K, held it at 3200 K for 4.5 ps, cooled it to 1400 K in 9 ps and then to 100 K, and relaxed it. r²SCAN at 500 eV (PAW, Γ point, dipole correction) then relaxed it for up to 12 steps, towards 0.12 eV/Å. Atoms tagged 0 stayed where the potentials put them, and those tagged 2 moved as one body. The undoped stacks' and crystalline oxides' values were calculated beforehand in the DFT code, with the same PAW files. A threshold shift is the vacuum step of a blank, which is the same stack with a layer of HfO₂, less this stack's. In trials with C alone, no chain of bonds joined the silica to the hafnia in 12 of 16 cells. The shift of such a cell is that of two separate faces with the oxide between them, and not of a bonded gate stack. About half of the carbon was free CO₂.", "check_against_measurements": "This method missed its check: for six elements, differences between mean shifts were 0.32 V off, where 0.25 was allowed and predicting no change gives 0.44. That supports a large change's direction, and not its size. The other quantities are unchecked. No measured shift was compared for C. Measured with Y alone, in other stacks: −0.14 V for 0.1 nm of its oxide, and −0.22 V for 0.7 nm (Zheng et al., IEEE Transactions on Electron Devices, 2022).", "limits": "There is no silicon channel, gate metal or fixed charge, and the layer was put at the interface by hand. The potentials have no explicit long-range electrostatics. PET-MAD's energies favour large dipoles more than r²SCAN's do, so it probably exaggerates differences between layers. The slab's free faces can set its gap. The melt's height is fixed by an assumed volume for each oxide, which the added thickness mostly repeats.", "note": "This is one small glass. Its step scatters from glass to glass by 0.6 to 1.2 V, depending on the layer, so only the mean of many is a prediction. A state's shares are as the DFT code divides it among the atoms, and another division would give other shares.", "zero_of_the_shifts": "The blank only adds HfO₂ to HfO₂, which should shift nothing, yet its vacuum step lies 0.26 ± 0.05 V from that of the stack with no layer, for an unknown cause. So the zero of these shifts is unsure by about that much, and those from the blank were mostly more negative than the measured ones.", "threshold_shift_of_all_cells_V": {"mean": -0.481, "standard_error": 0.088, "cells": 124, "mean_from_the_stack_with_no_layer": -0.215}, "r2SCAN": {"vacuum_step_hafnia_less_silica_eV": 0.112, "slab_gap_eV": 3.598, "highest_filled_state_shares": {"O": 0.96, "Si": 0.0, "Hf": 0.04, "Y": 0.0, "C": 0.0}, "lowest_empty_state_shares": {"O": 0.37, "Si": 0.05, "Hf": 0.57, "Y": 0.0, "C": 0.0}, "threshold_shift_V": -1.661, "largest_force_left_eV_per_angstrom": 0.047, "dopants": {"C": {"effective_coordination_number": 2.94, "oxygen_bond_angstrom": 1.281, "share_of_its_oxygens_on_Si": 0.0, "share_of_its_oxygens_on_Hf": 0.83}, "Y": {"effective_coordination_number": 5.19, "oxygen_bond_angstrom": 2.259, "share_of_its_oxygens_on_Si": 0.65, "share_of_its_oxygens_on_Hf": 0.35}}, "Si_O_Si_bridges": 40, "oxygens_on_one_Si": 16, "O_O_bonds": 0}, "structure_from_the_learned_potentials": {"cell_angstrom": [10.5, 10.5, 30.0], "elements": "O O Si O O O O O O O Si O O O Si Si O O Si Si O O Si Si O O Si O Si Si O Si Si Si Si Si O Si Si O Si O Si O O O O O Si O O O O O O Si O O O O O O O Si O O Si O O O O O Hf O O Hf O O O O O Hf Hf Hf O Hf O O O O Hf O O O Hf O O Hf Hf O O O O O O O Hf O O O Hf Hf Hf O O O O O O O O Hf O O O Hf Hf Hf O Hf O Hf O O Hf O O O O Hf Hf Hf O O O O Y Y Y O Y O O O O O O C C O O O C O C O", "tags": "0101110100101101000010010111110001110000000001010000111101111101111110002112122122111122222122111122112112122111211221212211211212222112112212211111111111111111111111", "positions_angstrom": [[8.918, 8.432, 8.45], [3.138, 0.926, 11.757], [9.775, 1.052, 7.216], [0.258, 9.712, 10.228], [9.207, 7.833, 11.071], [5.654, 0.41, 11.072], [4.837, 8.443, 8.048], [5.669, 3.216, 14.029], [6.283, 1.078, 8.664], [0.777, 1.049, 6.629], [5.136, 8.939, 13.935], [5.702, 6.305, 5.619], [1.507, 9.79, 13.065], [5.014, 6.636, 10.066], [7.134, 6.383, 6.492], [1.777, 0.775, 12.628], [3.78, 4.45, 5.364], [2.109, 9.531, 5.504], [1.842, 8.138, 6.345], [5.511, 2.351, 8.018], [9.267, 8.934, 13.592], [2.535, 3.349, 7.318], [4.111, 5.93, 6.015], [7.865, 3.711, 10.399], [6.579, 3.515, 7.795], [1.898, 1.84, 13.864], [0.578, 0.873, 9.991], [4.043, 4.922, 11.782], [8.136, 9.992, 13.99], [9.209, 8.995, 9.953], [4.159, 5.885, 7.639], [8.142, 3.76, 7.517], [2.794, 3.078, 8.887], [1.747, 3.489, 13.752], [2.436, 4.985, 11.267], [6.751, 3.293, 15.172], [8.94, 2.442, 6.917], [2.239, 0.499, 6.202], [9.228, 8.556, 6.859], [8.087, 7.658, 6.09], [5.133, 6.892, 8.482], [8.111, 5.044, 6.492], [3.501, 2.99, 6.054], [4.367, 2.756, 9.087], [4.866, 2.257, 6.544], [8.792, 4.025, 11.685], [2.849, 6.98, 5.696], [6.417, 4.422, 10.437], [3.508, 9.333, 8.377], [3.264, 0.193, 7.483], [6.653, 6.576, 8.034], [2.259, 8.384, 7.914], [7.978, 10.039, 10.218], [6.203, 6.032, 12.46], [1.71, 3.825, 12.16], [4.197, 10.274, 11.33], [0.204, 7.961, 6.402], [2.409, 4.383, 9.749], [7.68, 2.096, 10.594], [6.77, 9.101, 13.476], [4.34, 9.195, 12.515], [0.157, 3.609, 14.215], [8.663, 4.085, 9.028], [6.911, 0.742, 10.131], [3.56, 9.648, 9.956], [4.864, 1.417, 17.201], [5.452, 5.506, 11.155], [1.82, 1.779, 9.399], [10.026, 6.321, 13.576], [9.102, 10.183, 6.607], [2.8, 1.732, 5.271], [9.939, 0.973, 8.836], [10.331, 8.03, 24.302], [6.084, 4.515, 16.126], [8.581, 5.48, 21.028], [6.83, 2.782, 24.304], [1.626, 5.391, 21.095], [1.583, 4.075, 24.676], [3.33, 1.306, 22.915], [4.897, 5.346, 21.038], [10.329, 9.281, 22.718], [3.33, 2.78, 24.302], [6.294, 10.489, 16.693], [10.362, 4.825, 20.426], [7.868, 6.269, 15.119], [9.598, 5.239, 15.159], [8.581, 1.636, 24.729], [3.33, 6.557, 22.917], [6.832, 6.556, 22.916], [8.579, 9.325, 24.676], [8.581, 5.444, 23.204], [6.46, 8.254, 16.793], [10.331, 6.559, 22.913], [1.579, 1.634, 24.727], [10.483, 1.222, 20.556], [8.221, 3.619, 14.457], [10.115, 0.741, 18.553], [8.735, 2.696, 17.904], [3.331, 8.031, 24.304], [5.08, 1.634, 24.728], [1.494, 0.092, 21.069], [9.873, 3.074, 19.651], [10.33, 1.308, 22.916], [2.843, 0.3, 18.732], [7.871, 10.264, 15.537], [5.081, 6.884, 24.728], [6.691, 6.02, 20.471], [6.83, 9.28, 22.72], [10.33, 4.032, 22.722], [2.708, 4.456, 14.53], [6.889, 9.877, 20.41], [9.261, 2.647, 13.004], [6.832, 8.029, 24.303], [6.99, 10.342, 18.531], [3.784, 4.05, 17.387], [5.076, 4.075, 24.677], [8.577, 4.077, 24.678], [2.084, 4.265, 18.759], [6.831, 1.307, 22.917], [4.35, 2.722, 19.727], [8.583, 6.884, 24.729], [5.08, 0.194, 23.204], [8.707, 4.444, 17.017], [6.53, 5.166, 18.712], [3.33, 4.031, 22.719], [3.18, 4.145, 20.599], [3.291, 0.963, 20.406], [1.579, 0.195, 23.201], [5.125, 0.162, 20.992], [5.08, 5.445, 23.204], [5.08, 9.325, 24.677], [8.579, 0.196, 23.203], [6.83, 4.029, 22.721], [10.465, 6.125, 18.888], [5.533, 3.103, 18.022], [1.578, 9.325, 24.675], [1.866, 2.536, 20.783], [6.714, 7.918, 20.141], [3.331, 9.279, 22.719], [10.331, 2.78, 24.304], [7.025, 6.162, 16.991], [1.58, 5.445, 23.204], [1.579, 6.884, 24.729], [8.686, 0.306, 21.004], [4.882, 10.103, 15.058], [2.056, 2.651, 17.182], [0.578, 7.957, 12.392], [8.01, 7.162, 13.013], [4.676, 5.253, 14.189], [0.022, 6.324, 16.679], [2.99, 0.471, 16.682], [8.74, 7.016, 17.843], [4.502, 9.057, 17.402], [4.838, 7.442, 14.417], [0.473, 1.364, 11.616], [9.828, 1.539, 16.536], [7.169, 2.566, 19.002], [2.616, 3.629, 17.749], [9.902, 6.487, 17.795], [8.38, 0.933, 13.245], [4.922, 6.815, 17.321], [1.851, 6.437, 11.484], [10.457, 0.687, 17.259], [0.799, 10.393, 16.819], [5.205, 8.036, 17.18], [7.07, 2.22, 16.394]]}, "structure_after_r2SCAN": {"cell_angstrom": [10.5, 10.5, 30.0], "elements": "O O Si O O O O O O O Si O O O Si Si O O Si Si O O Si Si O O Si O Si Si O Si Si Si Si Si O Si Si O Si O Si O O O O O Si O O O O O O Si O O O O O O O Si O O Si O O O O O Hf O O Hf O O O O O Hf Hf Hf O Hf O O O O Hf O O O Hf O O Hf Hf O O O O O O O Hf O O O Hf Hf Hf O O O O O O O O Hf O O O Hf Hf Hf O Hf O Hf O O Hf O O O O Hf Hf Hf O O O O Y Y Y O Y O O O O O O C C O O O C O C O", "tags": "0101110100101101000010010111110001110000000001010000111101111101111110002112122122111122222122111122112112122111211221212211211212222112112212211111111111111111111111", "positions_angstrom": [[8.918, 8.432, 8.45], [3.155, 1.013, 11.724], [9.775, 1.052, 7.216], [0.255, 9.746, 10.241], [9.224, 7.84, 11.024], [5.654, 0.473, 11.065], [4.837, 8.443, 8.048], [5.644, 3.377, 13.922], [6.283, 1.078, 8.664], [0.777, 1.049, 6.629], [5.169, 9.071, 13.84], [5.702, 6.305, 5.619], [1.541, 9.904, 13.078], [5.012, 6.661, 10.059], [7.134, 6.383, 6.492], [1.804, 0.879, 12.614], [3.78, 4.45, 5.364], [2.109, 9.531, 5.504], [1.842, 8.138, 6.345], [5.511, 2.351, 8.018], [9.281, 9.078, 13.452], [2.535, 3.349, 7.318], [4.111, 5.93, 6.015], [7.861, 3.741, 10.397], [6.579, 3.515, 7.795], [1.944, 1.968, 13.835], [0.58, 0.902, 9.992], [4.034, 4.962, 11.75], [8.151, 10.122, 13.883], [9.211, 9.022, 9.943], [4.159, 5.885, 7.639], [8.142, 3.76, 7.517], [2.794, 3.078, 8.887], [1.749, 3.62, 13.721], [2.438, 5.049, 11.223], [6.758, 3.473, 15.032], [8.94, 2.442, 6.917], [2.239, 0.499, 6.202], [9.228, 8.556, 6.859], [8.087, 7.658, 6.09], [5.133, 6.892, 8.482], [8.111, 5.044, 6.492], [3.501, 2.99, 6.054], [4.367, 2.756, 9.087], [4.866, 2.257, 6.544], [8.825, 4.09, 11.64], [2.849, 6.98, 5.696], [6.413, 4.448, 10.439], [3.508, 9.333, 8.377], [3.264, 0.193, 7.483], [6.653, 6.576, 8.034], [2.259, 8.384, 7.914], [7.977, 10.062, 10.209], [6.206, 6.113, 12.433], [1.678, 3.914, 12.122], [4.192, 10.344, 11.294], [0.204, 7.961, 6.402], [2.41, 4.403, 9.718], [7.683, 2.131, 10.564], [6.786, 9.243, 13.349], [4.325, 9.23, 12.436], [0.177, 3.738, 14.202], [8.663, 4.085, 9.028], [6.919, 0.774, 10.132], [3.545, 9.698, 9.938], [4.845, 1.664, 16.982], [5.453, 5.538, 11.156], [1.822, 1.787, 9.381], [10.055, 6.452, 13.477], [9.102, 10.183, 6.607], [2.8, 1.732, 5.271], [9.939, 0.973, 8.836], [10.237, 8.315, 24.056], [6.138, 4.72, 15.972], [8.48, 5.755, 20.806], [6.736, 3.067, 24.058], [1.534, 5.653, 20.85], [1.489, 4.36, 24.43], [3.236, 1.592, 22.669], [4.791, 5.627, 20.798], [10.235, 9.566, 22.472], [3.237, 3.066, 24.056], [6.275, 10.727, 16.523], [10.249, 5.047, 20.282], [7.909, 6.465, 15.019], [9.623, 5.417, 15.094], [8.487, 1.921, 24.482], [3.236, 6.843, 22.67], [6.738, 6.842, 22.67], [8.485, 9.61, 24.43], [8.487, 5.73, 22.958], [6.397, 8.501, 16.659], [10.238, 6.844, 22.666], [1.486, 1.919, 24.48], [10.392, 1.458, 20.324], [8.218, 3.821, 14.326], [10.071, 1.016, 18.29], [8.702, 2.865, 17.735], [3.237, 8.316, 24.057], [4.986, 1.92, 24.482], [1.418, 0.365, 20.824], [9.78, 3.301, 19.495], [10.236, 1.593, 22.67], [2.795, 0.6, 18.487], [7.885, 10.386, 15.424], [4.987, 7.17, 24.482], [6.593, 6.287, 20.267], [6.736, 9.565, 22.474], [10.236, 4.317, 22.476], [2.689, 4.64, 14.444], [6.797, 10.124, 20.218], [9.298, 2.772, 13.0], [6.738, 8.315, 24.057], [6.953, 10.608, 18.347], [3.796, 4.297, 17.053], [4.982, 4.36, 24.431], [8.483, 4.362, 24.432], [2.112, 4.526, 18.446], [6.737, 1.593, 22.67], [4.275, 2.998, 19.497], [8.489, 7.169, 24.482], [4.986, 0.479, 22.957], [8.748, 4.624, 16.894], [6.471, 5.398, 18.519], [3.236, 4.316, 22.472], [3.08, 4.434, 20.347], [3.208, 1.237, 20.174], [1.485, 0.48, 22.955], [5.036, 0.436, 20.752], [4.986, 5.73, 22.958], [4.986, 9.61, 24.43], [8.485, 0.481, 22.957], [6.736, 4.315, 22.474], [10.428, 6.343, 18.731], [5.478, 3.343, 17.87], [1.485, 9.61, 24.428], [1.786, 2.817, 20.536], [6.604, 8.175, 19.904], [3.237, 9.564, 22.473], [10.237, 3.066, 24.058], [6.984, 6.426, 16.845], [1.486, 5.73, 22.958], [1.485, 7.17, 24.482], [8.596, 0.56, 20.766], [4.885, 10.291, 14.881], [2.047, 2.924, 16.862], [0.615, 8.061, 12.333], [8.022, 7.279, 12.935], [4.664, 5.4, 14.186], [-0.021, 6.61, 16.537], [2.971, 0.714, 16.438], [8.687, 7.24, 17.718], [4.42, 9.284, 17.227], [4.91, 7.587, 14.372], [0.5, 1.431, 11.596], [9.795, 1.771, 16.254], [7.119, 2.814, 18.809], [2.625, 3.893, 17.433], [9.863, 6.732, 17.663], [8.386, 1.074, 13.155], [4.862, 7.044, 17.167], [1.874, 6.515, 11.402], [10.426, 0.936, 16.989], [0.775, 10.637, 16.577], [5.136, 8.271, 17.03], [7.09, 2.378, 16.206]]}, "run_times": ["melt and quench of 2 cells with the learned potential PET-MAD, 64 runs (166 atoms): 2,106 to 6,745 s each on 4 vCPUs (AMD EPYC, Intel Xeon).", "r²SCAN relaxation, 125 runs (166 atoms): 161 to 999 s each on 16 vCPUs (AMD EPYC, Intel Xeon).", "HSE06 single point, 4 runs (166 atoms): 435 to 1,223 s each on 16 vCPUs (AMD EPYC, Intel Xeon)."]}